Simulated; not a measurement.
{"formula": "SmFeO3", "space_group": "Pnma", "property": "relaxed structure and ground state", "method": {"name": "LAK", "program": "VASP 6.6.1", "in_general": "The crystal is relaxed with density functional theory in VASP, a plane-wave PAW code, using LAK, a meta-GGA functional, with spin. DFT starts from a learned potential's guess (PET-MAD or PET-OMat) where that lies near the starting structure, and from the starting structure too where the guess goes far. A few collinear magnetic orders are tried wherever a moment survives, and the relaxation keeps the starting symmetry unless such an order lowers it. All this is at 0 K, for perfectly ordered crystals, without zero-point energy, spin–orbit coupling, a Hubbard U or long-range dispersion forces. VASP gives the energies, forces and stresses, and our own optimiser moves the atoms and the cell, with the stress corrected for the finite cutoff.", "caveats": ["Sm's empty 4f level may really lie below the conduction band, and narrow the gap.", "Holding 4f in the core can leave false steps in formation energy against La and Lu, which keep it in the valence. We haven't measured them in LAK. A frozen 4f shell overstates the lanthanides' contraction. In our r²SCAN tests against measured cells, insulators' volumes were typically 2% too large with Pr or Nd and 1 to 2% too small with Dy to Tm, against 0.5% too large with Y, La or Lu.", "Our PAW files hold the 4f electrons of Sm in the core, as those of a trivalent ion, so its 4f moments and levels are left out unless a method treats that shell by name."]}, "notes": ["Sm is calculated as trivalent, with its 4f electrons held in the core, so their moment and levels are left out.", "Holding 4f in the core can leave false steps in formation energy against La and Lu, which keep it in the valence. We haven't measured them in LAK. A frozen 4f shell overstates the lanthanides' contraction. In our r²SCAN tests against measured cells, insulators' volumes were typically 2% too large with Pr or Nd and 1 to 2% too small with Dy to Tm, against 0.5% too large with Y, La or Lu. Sm's empty 4f level may really lie below the conduction band, and narrow the gap."], "values": {"volume_Å3_per_atom": 11.96, "density_g_per_cm3": 7.06, "formation_energy_eV_per_atom": -2.837, "band_gap_eV": 2.13, "least_direct_gap_eV": 2.13, "magnetic_order_without_4f_moments": "antiferromagnetic", "net_spin_moment_without_4f_moments_μB_per_formula_unit": 0.0, "largest_atomic_spin_moment_without_4f_moments_μB": 3.9}, "structure": {"cell": {"a": 5.672, "b": 7.775, "c": 5.422}, "sites": [["Sm", "4c", 0.0603, 0.25, 0.5148], ["Fe", "4a", 0, 0, 0], ["O", "4c", 0.4696, 0.25, 0.4031], ["O", "8d", 0.2007, 0.5507, 0.2999]], "relaxed_in": "LAK", "starting_structure": "a measured one from the Crystallography Open Database", "before_relaxation": {"space_group": "Pnma", "cell": {"a": 5.592, "b": 7.706, "c": 5.398}, "sites": [["Sm", "4c", 0.0555, 0.25, 0.5147], ["Fe", "4a", 0, 0, 0], ["O", "4c", 0.474, 0.25, 0.408], ["O", "8d", 0.199, 0.545, 0.303]]}}, "measured": ["Measured at an unlisted temperature: a = 5.592 Å, b = 7.706 Å and c = 5.398 Å (Sangaletti et al., Journal of the European Ceramic Society 21, 719, 2001; COD 1526441). The relaxed volume is 2.8% larger. In the measured cell, the relaxed fractional coordinates put every atom within 0.05 Å of its measured place."], "notes_on_the_results": {"notes": ["Relaxed SmFeO₃: space group Pnma, 20 atoms in the primitive cell, 11.96 Å³ per atom, 7.06 g/cm³", "Neighbours: Sm has 8 O at 2.32 to 2.73 Å [1 more O at 3.20 Å]. Fe has 6 O (4 at 2.02 and 2 at 2.05 Å) [FeO₆ octahedron]. O1 has 2 Fe at 2.02 Å (148° apart) and 2 Sm at 2.32 and 2.40 Å. O2 has 2 Fe at 2.02 and 2.05 Å (148° apart) and 3 Sm (1 at 2.37, 1 at 2.57 and 1 at 2.73 Å). The shortest Sm–Fe distance is 3.16 Å, Sm–Sm 3.81 Å and Fe–Fe 3.89 Å.", "Formation energy: −2.837 eV per atom, from rhombohedral Sm (space group R-3m, with weak antiferromagnetic 5d moments in LAK), ferromagnetic bcc Fe (space group Im-3m) and O₂ molecules.", "Magnetism: antiferromagnetic, with no net moment. Spins are opposed in all of the Fe–Fe pairs at 3.89 Å and in all at 3.92 Å. The spins form alternating (110) layers, 2.3 Å apart. The pairs that O bridges at over 140° are Fe–O–Fe at 3.89 Å (148°) and 3.92 Å (148°), all opposed. The moments within atomic spheres, whose radii are about 0.4 of each atom's shortest bond and so grow with it, are Fe ±3.90 μB. Sm's 4f moment is left out, since its 4f electrons are held in the core.", "This is the lowest state found from 18 collinear starts. On the structure relaxed from parallel spins, rougher runs with fewer k-points give the states these energies in meV per Fe, by the share of Fe–Fe pairs that are opposed: this order (all at 3.90 Å, all at 3.94 Å and none at 5.45 Å), −237; half at 3.90 Å, all at 3.94 Å and none at 5.45 Å, −204; none at 3.90 Å, all at 3.94 Å and none at 5.45 Å, −167; all at 3.90 Å, half at 3.94 Å and none at 5.45 Å, −167; parallel, 0. With each relaxed and with the full k-points, this state lies 247 meV per Fe below parallel spins. The list leaves out further states, from −163 up.", "Band gap (LAK): 2.13 eV, direct, at the zone-boundary point k = (0, 0.5, 0.5). Here k is in the reciprocal axes of the conventional cell."]}, "run_times": {"this_calculation": ["VASP, LAK single point, 7 runs (20 atoms, light settings): from 4.9 min (36 k-points) to 10 min (32 k-points, spin-polarised) on 4 vCPUs (AMD EPYC), summing to 55 min.", "VASP, LAK single point, 16 runs (spin-polarised): from 5.6 min (20 atoms, 36 k-points, light settings) to 26 min (40 atoms, 18 k-points, light settings) on 16 vCPUs, summing to 4.2 h.", "The learned potential PET-OMat, finite-difference Hessian to precondition DFT's relaxation, 3 runs (20 atoms): 10 to 11 s each on 4 vCPUs (AMD EPYC), summing to 31 s.", "VASP, LAK relaxation, 3 runs (20 atoms, spin-polarised): from 14 min (24 k-points, 4 steps) to 26 min (90 k-points, 3 steps) on 16 vCPUs (AMD EPYC), summing to 63 min.", "VASP, LAK single point with band energies (20 atoms, 90 k-points, bands at 143 k-points, spin-polarised): 42 min on 16 vCPUs (AMD EPYC).", "Together these used 98 vCPU-hours."]}}